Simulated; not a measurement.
{"material": "amorphous SiO₂/largely crystalline HfO₂ with an oxide layer of 50% Dy and 50% Ti", "family": "dipole layers between amorphous silica and largely crystalline hafnia", "design": {"dopant": "Dy", "codopant": "Ti", "share": 50}, "added_cations_1e14_per_cm2": {"Dy": 3.63, "Ti": 3.63}, "method": "Learned potentials made this structure. NEP89 quenched the two films, and PET-MAD relaxed them, and then, with every mass set to 25 u, melted the middle of the stack at 5000 K, held it at 3200 K for 4.5 ps, cooled it to 1400 K in 9 ps and then to 100 K, and relaxed it. r²SCAN in our DFT code at 500 eV (PAW, Γ point, dipole correction) then relaxed it for up to 12 steps, towards 0.12 eV/Å. Atoms tagged 0 stayed where the potentials put them, and those tagged 2 moved as one body. The undoped stacks' and crystalline oxides' values were calculated beforehand in our DFT code, with the same PAW files. A threshold shift is the vacuum step of a blank, which is the same stack with a layer of HfO₂, less this stack's. The learned potential is poor for open 4f shells, so it melted Y in place of Dy, and only the DFT relaxation tells the two apart. There Dy is trivalent, with its 4f electrons held in the core, so their levels are left out of the gap.", "check_against_measurements": "This method missed its check: for six elements, differences between mean shifts were 0.32 V off, where 0.25 was allowed and predicting no change gives 0.44. That supports a large change's direction, and not its size. The other quantities are unchecked. Measured with Dy alone, in other stacks: about −0.25 V from a 1 nm cap, of which an unknown share reached the interface (Van Elshocht et al., Journal of Vacuum Science and Technology B 27, 209, 2009). Measured with Ti alone, in other stacks: about +0.25 V for 1 nm of its oxide (Maeng et al., Applied Physics Letters 96, 082905, 2010).", "limits": "There is no silicon channel, gate metal or fixed charge, and the layer was put at the interface by hand. The potentials have no explicit long-range electrostatics. PET-MAD's energies favour large dipoles more than r²SCAN's do, so it probably exaggerates differences between layers. The slab's free faces can set its gap. The melt's height is fixed by an assumed volume for each oxide, which the added thickness mostly repeats.", "note": "This is one small glass. Its step scatters from glass to glass by 0.6 to 1.2 V, depending on the layer, so only the mean of many is a prediction. A state's shares are as our DFT code divides it among the atoms, and another division would give other shares.", "caution": "Some of these results are doubtful; see the notes after them.", "zero_of_the_shifts": "The blank only adds HfO₂ to HfO₂, which should shift nothing, yet its vacuum step lies 0.26 ± 0.05 V from that of the stack with no layer, for an unknown cause. So the zero of these shifts is unsure by about that much, and those from the blank were mostly more negative than the measured ones. This layer's mean shift is negative from the blank and positive from the stack with no layer, so the calculation doesn't show which way it moves a threshold.", "threshold_shift_of_all_cells_V": {"mean": -0.219, "standard_error": 0.068, "cells": 127, "mean_from_the_stack_with_no_layer": 0.053}, "r2SCAN": {"vacuum_step_hafnia_less_silica_eV": -0.898, "slab_gap_eV": 3.088, "highest_filled_state_shares": {"O": 0.95, "Si": 0.0, "Hf": 0.05, "Dy": 0.0, "Ti": 0.0}, "lowest_empty_state_shares": {"O": 0.2, "Si": 0.0, "Hf": 0.03, "Dy": 0.01, "Ti": 0.76}, "threshold_shift_V": -0.963, "largest_force_left_eV_per_angstrom": 0.11, "dopants": {"Dy": {"effective_coordination_number": 5.22, "oxygen_bond_angstrom": 2.268, "share_of_its_oxygens_on_Si": 0.5, "share_of_its_oxygens_on_Hf": 0.39}, "Ti": {"effective_coordination_number": 4.35, "oxygen_bond_angstrom": 1.864, "share_of_its_oxygens_on_Si": 0.13, "share_of_its_oxygens_on_Hf": 0.67}}, "Si_O_Si_bridges": 42, "oxygens_on_one_Si": 12, "O_O_bonds": 0}, "structure_from_the_learned_potentials": {"cell_angstrom": [10.5, 10.5, 29.0], "elements": "O O O O Si O Si O O O O O Si O O Si Si Si O Si Si O O O Si O Si O O Si O O O Si O O O O O Si Si O O Si O O O O O Si Si O O O O O O Si Si O Si O O O Si Si O O Si O O Si O Hf Hf O O O O O O O O O O O O Hf O O Hf Hf O O O Hf Hf O O Hf O Hf Hf O Hf Hf Hf Hf O O Hf O Hf O O O O O O O O O O Hf O O O O Hf Hf Hf Hf O O O O Hf O Hf O O Hf O O Dy O Ti O O O Dy O Ti O O O O Dy O Dy O O O Ti Ti O", "tags": "0100111100100001010001101111000100100000111011001000101111110001101011012121122222111221122212221112111211211122221211112111212221121222222121111111111111111111111111", "positions_angstrom": [[7.958, 3.794, 7.676], [6.214, 8.609, 10.112], [5.118, 6.359, 5.376], [9.864, 5.05, 6.125], [4.37, 0.444, 10.302], [0.774, 3.084, 9.942], [2.994, 5.326, 10.589], [5.811, 1.206, 10.247], [9.252, 0.925, 7.828], [0.346, 1.408, 5.695], [4.325, 5.448, 11.528], [6.62, 9.999, 7.69], [1.799, 3.466, 8.639], [5.679, 4.941, 7.465], [5.818, 0.955, 5.517], [0.767, 0.839, 18.969], [1.825, 1.175, 6.372], [6.066, 9.066, 11.682], [1.164, 7.209, 6.583], [4.845, 2.131, 6.068], [5.746, 4.946, 5.832], [6.566, 3.587, 9.76], [5.458, 3.142, 12.092], [1.703, 10.051, 6.378], [0.486, 3.89, 11.414], [5.686, 8.113, 12.922], [8.476, 5.901, 11.709], [7.004, 5.254, 12.047], [5.318, 7.782, 7.706], [0.31, 5.913, 7.157], [3.46, 8.271, 6.031], [1.712, 4.952, 11.529], [8.858, 8.914, 8.857], [5.643, 9.071, 8.639], [2.181, 9.17, 11.211], [2.117, 8.838, 8.456], [7.311, 4.863, 5.368], [4.976, 3.59, 5.316], [1.847, 2.175, 7.66], [2.095, 8.552, 6.858], [9.422, 7.495, 9.417], [9.772, 0.261, 12.652], [8.68, 0.685, 10.257], [9.296, 1.217, 6.198], [8.949, 6.974, 12.781], [3.1, 4.144, 9.431], [4.357, 10.012, 8.957], [9.771, 6.56, 8.182], [8.339, 6.688, 10.287], [6.4, 3.652, 8.149], [5.002, 7.804, 6.106], [8.697, 2.614, 5.622], [0.307, 7.714, 10.224], [8.28, 0.032, 5.649], [0.47, 10.42, 9.434], [9.56, 4.656, 11.508], [2.773, 6.837, 10.035], [9.442, 10.423, 9.043], [6.411, 2.506, 10.948], [0.67, 5.338, 17.649], [6.719, 10.214, 6.053], [3.318, 1.574, 5.794], [5.481, 2.404, 7.578], [0.572, 2.676, 12.499], [8.404, 0.605, 11.83], [8.514, 4.124, 6.18], [3.129, 1.365, 10.556], [6.064, 8.851, 5.428], [5.484, 4.78, 12.443], [7.405, 9.87, 12.121], [1.253, 4.799, 7.89], [1.839, 8.201, 9.943], [6.266, 2.465, 21.86], [9.266, 9.22, 19.474], [7.73, 2.463, 23.253], [9.93, 10.283, 15.642], [5.089, 4.053, 20.009], [1.012, 5.966, 21.864], [1.013, 9.47, 21.86], [1.015, 2.469, 21.87], [8.988, 9.479, 21.663], [3.777, 7.719, 23.619], [10.081, 0.57, 20.054], [9.584, 6.558, 15.411], [3.983, 2.132, 17.625], [6.583, 4.211, 23.682], [3.74, 9.48, 21.664], [1.324, 9.53, 16.212], [5.825, 9.754, 16.753], [3.775, 4.217, 23.63], [5.153, 7.714, 22.154], [7.735, 5.962, 23.252], [0.492, 9.925, 18.136], [1.338, 7.718, 23.672], [8.991, 2.466, 21.671], [5.147, 0.716, 22.152], [4.433, 5.906, 19.355], [4.04, 5.939, 17.451], [6.447, 7.319, 16.29], [10.397, 0.719, 22.155], [4.726, 0.65, 19.965], [3.427, 9.438, 19.531], [4.152, 0.631, 16.354], [6.588, 7.714, 23.678], [6.632, 8.227, 18.229], [7.943, 5.976, 16.443], [7.735, 9.467, 23.249], [3.772, 2.496, 19.524], [1.709, 7.492, 16.456], [2.23, 0.771, 19.663], [2.485, 5.966, 23.249], [6.262, 9.465, 21.864], [2.484, 2.467, 23.258], [9.022, 4.218, 23.626], [1.295, 8.93, 14.191], [1.331, 0.716, 23.682], [8.693, 1.97, 17.256], [6.48, 6.139, 18.806], [10.289, 7.485, 19.982], [7.532, 9.352, 14.816], [9.022, 0.715, 23.628], [2.625, 7.417, 19.566], [4.516, 10.01, 14.561], [8.486, 6.098, 19.58], [6.58, 0.716, 23.678], [5.036, 8.123, 19.587], [3.773, 0.719, 23.626], [1.334, 4.22, 23.684], [10.4, 7.719, 22.15], [7.759, 0.422, 16.215], [1.273, 5.844, 19.491], [10.399, 4.215, 22.158], [7.974, 9.884, 18.07], [8.99, 5.968, 21.666], [9.027, 7.72, 23.62], [3.742, 5.964, 21.666], [2.484, 9.47, 23.248], [3.74, 2.471, 21.672], [5.147, 4.212, 22.158], [8.64, 7.344, 17.905], [6.264, 5.962, 21.867], [6.691, 2.988, 14.448], [7.693, 8.041, 20.022], [4.142, 7.504, 14.844], [10.474, 1.757, 14.567], [7.636, 2.067, 11.993], [9.757, 3.318, 17.597], [5.982, 1.647, 15.702], [10.174, 4.668, 20.004], [2.181, 0.749, 15.594], [3.294, 8.774, 13.175], [7.55, 4.311, 15.478], [3.179, 6.51, 15.984], [8.313, 1.729, 14.59], [3.206, 9.699, 17.506], [8.533, 4.726, 17.98], [10.381, 3.674, 15.818], [1.163, 0.834, 11.116], [2.143, 5.301, 15.064], [9.536, 8.656, 13.907], [4.68, 9.989, 11.642], [0.658, 2.27, 18.257], [2.703, 4.491, 19.501], [0.549, 5.495, 15.882], [5.799, 8.684, 15.011], [5.366, 4.613, 14.018]]}, "structure_after_r2SCAN": {"cell_angstrom": [10.5, 10.5, 29.0], "elements": "O O O O Si O Si O O O O O Si O O Si Si Si O Si Si O O O Si O Si O O Si O O O Si O O O O O Si Si O O Si O O O O O Si Si O O O O O O Si Si O Si O O O Si Si O O Si O O Si O Hf Hf O O O O O O O O O O O O Hf O O Hf Hf O O O Hf Hf O O Hf O Hf Hf O Hf Hf Hf Hf O O Hf O Hf O O O O O O O O O O Hf O O O O Hf Hf Hf Hf O O O O Hf O Hf O O Hf O O Dy O Ti O O O Dy O Ti O O O O Dy O Dy O O O Ti Ti O", "tags": "0100111100100001010001101111000100100000111011001000101111110001101011012121122222111221122212221112111211211122221211112111212221121222222121111111111111111111111111", "positions_angstrom": [[7.958, 3.794, 7.676], [6.227, 8.612, 10.097], [5.118, 6.359, 5.376], [9.864, 5.05, 6.125], [4.363, 0.468, 10.278], [0.754, 3.09, 9.915], [2.969, 5.335, 10.564], [5.792, 1.245, 10.222], [9.252, 0.925, 7.828], [0.346, 1.408, 5.695], [4.304, 5.468, 11.488], [6.62, 9.999, 7.69], [1.799, 3.466, 8.639], [5.679, 4.941, 7.465], [5.818, 0.955, 5.517], [0.725, 0.879, 18.778], [1.825, 1.175, 6.372], [6.063, 9.092, 11.652], [1.164, 7.209, 6.583], [4.845, 2.131, 6.068], [5.746, 4.946, 5.832], [6.546, 3.626, 9.757], [5.438, 3.157, 12.093], [1.703, 10.051, 6.378], [0.458, 3.896, 11.378], [5.69, 8.113, 12.863], [8.435, 5.899, 11.665], [6.974, 5.238, 12.027], [5.318, 7.782, 7.706], [0.31, 5.913, 7.157], [3.46, 8.271, 6.031], [1.687, 4.955, 11.495], [8.858, 8.914, 8.857], [5.643, 9.071, 8.639], [2.176, 9.193, 11.161], [2.117, 8.838, 8.456], [7.311, 4.863, 5.368], [4.976, 3.59, 5.316], [1.847, 2.175, 7.66], [2.095, 8.552, 6.858], [9.403, 7.49, 9.412], [9.768, 0.278, 12.574], [8.613, 0.712, 10.216], [9.296, 1.217, 6.198], [8.892, 7.002, 12.703], [3.099, 4.146, 9.421], [4.357, 10.012, 8.957], [9.771, 6.56, 8.182], [8.297, 6.667, 10.234], [6.4, 3.652, 8.149], [5.002, 7.804, 6.106], [8.697, 2.614, 5.622], [0.281, 7.714, 10.233], [8.28, 0.032, 5.649], [0.438, 10.422, 9.47], [9.533, 4.663, 11.473], [2.739, 6.841, 10.011], [9.417, 10.43, 9.049], [6.384, 2.54, 10.93], [0.633, 5.388, 17.447], [6.719, 10.214, 6.053], [3.318, 1.574, 5.794], [5.481, 2.404, 7.578], [0.554, 2.687, 12.458], [8.387, 0.644, 11.799], [8.514, 4.124, 6.18], [3.123, 1.392, 10.525], [6.064, 8.851, 5.428], [5.44, 4.812, 12.432], [7.378, 9.924, 12.101], [1.253, 4.799, 7.89], [1.811, 8.204, 9.93], [6.19, 2.513, 21.63], [9.214, 9.264, 19.269], [7.655, 2.511, 23.022], [9.912, 10.3, 15.536], [5.027, 4.094, 19.779], [0.937, 6.014, 21.633], [0.937, 9.518, 21.63], [0.94, 2.517, 21.639], [8.913, 9.527, 21.432], [3.701, 7.767, 23.389], [10.008, 0.642, 19.828], [9.562, 6.634, 15.26], [3.889, 2.217, 17.398], [6.507, 4.259, 23.452], [3.664, 9.528, 21.433], [1.312, 9.567, 16.058], [5.747, 9.796, 16.601], [3.699, 4.265, 23.399], [5.077, 7.762, 21.923], [7.66, 6.01, 23.021], [0.477, 9.942, 17.977], [1.262, 7.766, 23.442], [8.915, 2.514, 21.44], [5.071, 0.764, 21.922], [4.38, 5.953, 19.16], [3.977, 5.93, 17.264], [6.385, 7.345, 16.121], [10.321, 0.767, 21.924], [4.666, 0.698, 19.731], [3.368, 9.499, 19.327], [4.104, 0.704, 16.161], [6.512, 7.762, 23.448], [6.572, 8.274, 18.052], [7.892, 6.012, 16.236], [7.66, 9.515, 23.018], [3.699, 2.559, 19.3], [1.693, 7.532, 16.304], [2.172, 0.803, 19.497], [2.409, 6.014, 23.018], [6.187, 9.513, 21.633], [2.408, 2.515, 23.027], [8.947, 4.266, 23.396], [1.26, 8.967, 14.047], [1.256, 0.764, 23.451], [8.699, 2.029, 17.104], [6.42, 6.18, 18.6], [10.227, 7.521, 19.76], [7.513, 9.386, 14.724], [8.946, 0.763, 23.397], [2.559, 7.476, 19.34], [4.482, 10.072, 14.398], [8.412, 6.135, 19.366], [6.504, 0.764, 23.448], [4.971, 8.153, 19.395], [3.698, 0.767, 23.395], [1.259, 4.268, 23.454], [10.324, 7.767, 21.92], [7.724, 0.479, 16.082], [1.225, 5.905, 19.289], [10.323, 4.263, 21.928], [7.912, 9.932, 17.897], [8.914, 6.016, 21.436], [8.952, 7.768, 23.389], [3.667, 6.012, 21.436], [2.408, 9.518, 23.017], [3.664, 2.519, 21.441], [5.072, 4.26, 21.927], [8.573, 7.389, 17.694], [6.188, 6.01, 21.637], [6.704, 2.997, 14.269], [7.64, 8.081, 19.817], [4.1, 7.564, 14.736], [10.49, 1.781, 14.514], [7.618, 2.115, 11.966], [9.741, 3.384, 17.471], [5.975, 1.703, 15.564], [10.104, 4.693, 19.75], [2.117, 0.807, 15.387], [3.267, 8.792, 13.098], [7.637, 4.376, 15.165], [3.119, 6.522, 15.809], [8.306, 1.73, 14.47], [3.154, 9.777, 17.295], [8.463, 4.774, 17.754], [10.345, 3.706, 15.669], [1.175, 0.83, 11.138], [2.073, 5.354, 14.839], [9.504, 8.693, 13.828], [4.677, 10.008, 11.601], [0.674, 2.304, 18.048], [2.626, 4.529, 19.315], [0.487, 5.506, 15.68], [5.767, 8.73, 14.901], [5.291, 4.644, 13.997]]}, "notes_on_the_results": {"known_limit": "Where our DFT code holds a lanthanide's 4f shell in the core, it uses pslibrary's PAW files with an added f projector. That projector was set by agreement with VASP, so a repeat in VASP isn't wholly independent. "}, "run_times": ["melt and quench of 2 cells with the learned potential PET-MAD, 64 runs (166 atoms): 2,446 to 5,198 s each on 4 vCPUs (AMD EPYC, Intel Xeon).", "r²SCAN relaxation in our DFT code, 127 runs (166 atoms): 114 to 1,018 s each on 16 vCPUs (AMD EPYC, Intel Xeon).", "HSE06 single point in our DFT code, 4 runs (166 atoms): 541 to 1,932 s each on 16 vCPUs (AMD EPYC, Intel Xeon)."]}